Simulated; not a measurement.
{"formula": "UAu2Al2", "space_group": "P4/nmm", "property": "relaxed structure and formation energy", "method": {"name": "r²SCAN", "program": "dft", "known_error": "On compounds of Pa to Cm in our tests, with or without rVV10, it missed over 50 measured formation enthalpies by 0.07 to 0.08 eV per atom and 147 volumes by 2.2% on average."}, "notes": ["A learned potential took the relaxation's first steps, and DFT finished it. No distortion of lower symmetry was looked for, except any that an order of spins or orbitals brings, so the crystal may be unstable against one.", "The values with spin–orbit coupling rest on a further run, with no atom moved and the spins started along c. All the others leave it out. With Pa to Cm we haven't tested the coupling's effect on the formation energy, which can differ much between functionals.", "The hull is built from a list of measured and predicted phases of these elements, in the same method. Most of those were relaxed by a learned potential and then loosely by DFT, which in a few left the potential's cell as it was.", "In our tests the cohesive energies of 22 transition metals missed by 0.4 eV per atom on average, and a compound carries its elements' errors in proportion.", "In our tests the cohesive energies of Th to Cm missed by up to 1 eV per atom.", "The states at the Fermi level are averaged over about 0.1 eV.", "A label such as Au1 counts that element's sites, in the structure's order.", "The formation energy is relative to α-U, fcc Au and fcc Al.", "Our list of phases has no other structure of this formula, so none was compared.", "A partly filled 5f shell has several states in r²SCAN, and a calculation can end in one that is up to 0.1 eV per atom above the lowest, with another gap and another ranking of the magnetic orders. In our tests, r²SCAN's volumes for metals with moments on uranium ran from 4% too small to 7% too large.", "The moments on uranium are the spins alone, without the orbital moment, which opposes the spin and is usually as large or larger. The real moments on uranium, and their order, may be quite different, and in many such metals they vanish.", "Uranium has no stable isotope, so this crystal is radioactive.", "DFT can miss strong correlation in the 5f bands of uranium, so the real states at the Fermi level may be quite different.", "r²SCAN can give a metal moments that are too large, or that the real one lacks, and can choose the wrong order."], "caution": "Some of these results are doubtful; see the notes after them.", "structure": {"origin_choice": 2, "cell": {"a": 4.342, "c": 10.564}, "sites": [["U", "2c", 0.25, 0.25, 0.2478], ["Au", "2a", 0.75, 0.25, 0], ["Au", "2c", 0.25, 0.25, 0.6316], ["Al", "2b", 0.75, 0.25, 0.5], ["Al", "2c", 0.25, 0.25, 0.8672]], "relaxed_in": "r²SCAN", "before_relaxation": {"source": "a calculated one from the Materials Project", "space_group": "P4/nmm", "origin_choice": 2, "cell": {"a": 4.337, "c": 10.432}, "sites": [["U", "2c", 0.25, 0.25, 0.2479], ["Au", "2a", 0.75, 0.25, 0], ["Au", "2c", 0.25, 0.25, 0.632], ["Al", "2b", 0.75, 0.25, 0.5], ["Al", "2c", 0.25, 0.25, 0.8664]]}}, "values": {"formation_energy_eV_per_atom": -0.534, "energy_above_hull_meV_per_atom": 0, "cohesive_energy_eV_per_atom": 4.43, "band_gap_eV": 0.0, "states_at_fermi_level_per_eV_per_atom": 0.62, "unenhanced_sommerfeld_coefficient_mJ_per_K2_per_mol_of_atoms": 1.47, "density_g_per_cm3": 11.44, "volume_Å3_per_atom": 19.91, "magnetic_order": "antiferromagnetic", "kind_of_order_is_decided_in_this_method": true, "net_moment_μB_per_formula_unit": 0.0, "formation_energy_with_spin_orbit_eV_per_atom": -0.563, "band_gap_with_spin_orbit_eV": 0.0, "states_at_fermi_level_with_spin_orbit_per_eV_per_atom": 0.68, "dimensions_of_bonding": 3, "is_polar": false, "nearest_neighbours_Å": {"Au–Al": 2.49, "U–Al": 3.3}, "neighbours": {"U": "8 Al (4 at 3.30 and 4 at 3.44 Å) and 8 Au (4 at 3.32 and 4 at 3.40 Å)", "Au1": "4 Al at 2.58 Å, 4 Au at 3.07 Å and 4 U at 3.40 Å [distorted cuboctahedron]", "Au2": "5 Al (1 at 2.49 and 4 at 2.58 Å) and 4 U at 3.32 Å", "Al1": "4 Au at 2.58 Å, 4 Al at 3.07 Å and 4 U at 3.44 Å [distorted cuboctahedron]", "Al2": "5 Au (1 at 2.49 and 4 at 2.58 Å) and 4 U at 3.30 Å"}, "lowest_mixture_of_other_formulas": [{"formula": "U2Au3Al", "space_group": "C2/c", "share_of_atoms": 0.5, "formation_energy_eV_per_atom": -0.493, "structure_is_by_analogy": true}, {"formula": "AuAl2", "space_group": "Fm-3m", "share_of_atoms": 0.4, "formation_energy_eV_per_atom": -0.483, "structure_is_from": "the Materials Project"}, {"formula": "U2AuAl3", "space_group": "P6_3/mmc", "share_of_atoms": 0.1, "formation_energy_eV_per_atom": -0.398, "structure_is_from": "Alexandria"}], "energy_above_that_mixture_meV_per_atom": -54}, "notes_on_the_results": {"notes": ["The relaxed crystal is itself among the listed phases, one from the Materials Project, and the Materials Project or the COD lists a sample in its space group.", "In its magnetic order, a distortion strains the crystal by up to 0.5% and shifts atoms by up to 0.02 Å, which is averaged out in the structure that is given."]}, "run_times": {"relaxation_and_ground_state": ["r²SCAN single point, 5 runs (10 atoms): from 20 s (64 k-points, spin-polarised) to 98 s (432 k-points, spin-polarised) on 4 vCPUs (AMD EPYC), summing to 4.6 min.", "r²SCAN single point, 7 runs (20 atoms, spin-polarised): from 24 s (128 k-points, light settings) to 7.0 min (216 k-points) on 16 vCPUs (AMD EPYC), summing to 17 min.", "r²SCAN relaxation, 5 runs (spin-polarised): from 48 s (10 atoms, 196 k-points, 6 steps) to 5.5 min (20 atoms, 108 k-points, 5 steps) on 16 vCPUs (AMD EPYC), summing to 19 min.", "r²SCAN single point with band energies (20 atoms, 216 k-points, bands at 154 k-points, spin-polarised): 4.5 min on 16 vCPUs (AMD EPYC).", "r²SCAN single point with density of states (20 atoms, 72 k-points, 576-point k-mesh for the density of states, spin-polarised): 1.7 min on 16 vCPUs (AMD EPYC).", "r²SCAN+SOC single point with density of states (20 atoms, 72 k-points, 576-point k-mesh for the density of states): 69 min on 16 vCPUs (AMD EPYC).", "Together these used 30 vCPU-hours."]}}